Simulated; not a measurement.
{"material": "amorphous Sn₅₆In₂₄Si₁₂W₈ oxide", "nominal_atomic_percent": {"In": 8.11, "O": 66.22, "Si": 4.05, "Sn": 18.92, "W": 2.7}, "how_its_cells_were_made": "The learned potential PET-MAD-S 1.6 cooled 6 melts of about 100 atoms (starting temperature 3200 to 3800 K) at 69 to 83 K/ps, with its pressure corrected to DFT's, to 45% of their starting temperature, and then to 300 K in a few ps. VASP, in r²SCAN+rVV10 without spin, then relaxed each glass's atoms and volume at 0 K. Springs kept the hot anions from pairing. So fast a quench leaves more disorder than a real glass has, and the composition may really crystallise or unmix.", "cell": "Number 2 of 6. One cell's values scatter about the glass's.", "atoms_in_the_cell": {"In": 8, "O": 67, "Si": 4, "Sn": 19, "W": 3}, "structure": {"method": "A learned potential's quench, last relaxed in r²SCAN+rVV10 by our DFT code.", "cubic_cell_side_angstrom": 10.913, "positions_angstrom": {"In": [[5.45, 0.11, 8.9], [2.95, 9.68, 7.12], [6.87, 5.78, 3.99], [0.8, 1.05, 9.53], [3.22, 3.8, 4.14], [1.3, 6.24, 1.36], [8.45, 2.47, 9.56], [1.76, 1.52, 6.0]], "O": [[6.68, 2.35, 6.09], [7.26, 10.64, 5.55], [3.12, 5.24, 2.11], [0.94, 0.65, 2.96], [4.84, 6.63, 3.8], [3.35, 2.46, 2.55], [6.12, 1.61, 2.98], [7.08, 8.11, 3.8], [7.36, 0.79, 8.84], [3.78, 9.58, 9.31], [2.13, 10.37, 5.27], [8.69, 3.68, 7.77], [2.83, 5.95, 5.29], [4.99, 7.53, 8.37], [10.52, 1.2, 5.2], [1.74, 0.41, 7.73], [3.94, 1.83, 8.26], [8.1, 4.68, 10.72], [10.28, 3.07, 10.68], [3.97, 3.81, 10.02], [4.68, 4.31, 7.3], [2.82, 8.07, 3.53], [5.44, 3.61, 1.19], [6.47, 6.25, 1.88], [6.58, 5.6, 8.65], [7.49, 7.33, 10.56], [0.66, 6.46, 3.36], [10.89, 5.91, 6.21], [6.86, 9.25, 8.98], [5.35, 4.05, 3.89], [1.49, 4.42, 0.29], [4.26, 8.21, 5.79], [9.08, 10.53, 3.39], [9.91, 2.38, 2.74], [3.72, 2.06, 5.33], [7.99, 2.17, 0.8], [9.43, 8.97, 9.93], [2.19, 7.81, 7.8], [0.61, 8.83, 2.28], [5.24, 8.67, 1.53], [10.02, 5.52, 1.32], [4.95, 10.57, 6.82], [2.17, 3.81, 6.8], [1.4, 3.09, 9.01], [5.06, 10.39, 4.06], [10.31, 8.64, 4.74], [6.99, 7.83, 6.67], [1.2, 2.95, 4.37], [8.97, 6.27, 3.94], [4.78, 6.21, 10.71], [7.57, 3.93, 2.83], [10.1, 0.2, 0.57], [4.98, 0.43, 0.13], [7.24, 10.24, 1.47], [1.33, 10.0, 10.32], [6.41, 3.11, 9.21], [0.21, 7.32, 10.81], [7.53, 5.22, 5.99], [8.76, 6.88, 8.36], [2.65, 5.51, 8.73], [9.5, 9.66, 7.03], [9.87, 1.09, 8.75], [9.2, 8.09, 1.82], [2.81, 7.61, 0.52], [3.31, 10.42, 2.0], [2.36, 1.56, 10.9], [10.64, 5.22, 9.19]], "Si": [[6.08, 3.24, 2.67], [0.19, 1.83, 3.74], [3.62, 7.24, 4.65], [0.49, 4.01, 9.97]], "Sn": [[9.34, 6.45, 10.36], [10.74, 9.23, 0.47], [3.1, 10.61, 0.03], [5.36, 10.76, 2.07], [4.43, 6.79, 1.74], [3.35, 7.31, 9.5], [1.76, 5.93, 7.0], [5.45, 1.07, 5.34], [9.07, 3.81, 1.45], [9.25, 5.43, 7.1], [8.76, 10.32, 8.71], [3.16, 3.3, 0.86], [7.19, 8.14, 1.6], [1.94, 9.89, 3.38], [8.73, 0.68, 1.85], [6.08, 9.03, 5.26], [6.67, 3.87, 7.31], [6.07, 4.69, 10.45], [9.28, 10.49, 5.31]], "W": [[3.37, 3.5, 8.25], [10.13, 7.48, 3.4], [6.79, 7.51, 8.43]]}}, "density": {"method": "The volume that VASP's r²SCAN+rVV10 gave after the learned potential's quench.", "known_error": "It was 4% from the measured density (root mean square) in 45 oxide glasses and dense films.", "g_per_cm3": 6.27}, "thermal_conductivity": {"method": "Calculated by the harmonic theory of Allen and Feldman, in r²SCAN+rVV10 without spin, by our plane-wave PAW DFT code. That relaxed the cell's atoms again at its volume, to 0.003 eV/Å, and found its force constants by perturbation theory, at 500 eV and Γ. They were interpolated to 4×4×4 wavevectors, with the long-ranged forces of the Born charges. A mode's diffusivity sums its couplings to the others by the heat flux, and we gave that sum's delta function a Gaussian's standard deviation of 1.1 meV, which is four spacings of the lower half of the modes. The modes have Bose–Einstein statistics, and the structure is frozen at every temperature. Anharmonicity, the long free paths of sound waves, any electrons' heat and a film's interfaces are left out.", "known_error": "It usually reads low, and it failed its check on films. For about 55 bulk oxide glasses at room temperature, it gave a median 0.8 of the measured value, and 0.65 to 1.1 for eight in ten. About a quarter of those were measured as diffusivities, which we multiplied by our own heat capacities. For 19 oxide and nitride films the median was 0.8 too, but that range was 0.5 to 1.6, and it predicted the changes between one laboratory's films no better than assuming none. In–Zn and In–Ga–Zn oxides read 0.45 to 0.75, and no oxide of Hf or Zr could be checked. Other temperatures are nearly unchecked, and the cold values can be much lower still, as Si₃N₄'s was at 100 K.", "at_300_k_w_per_m_k": 0.66, "along_x_y_and_z_at_300_k_w_per_m_k": [0.686, 0.686, 0.607], "by_temperature_w_per_m_k": {"100 K": 0.379, "150 K": 0.493, "200 K": 0.57, "250 K": 0.623, "300 K": 0.66, "400 K": 0.706, "500 K": 0.733, "600 K": 0.748}}, "dielectric_response": {"method": "Perturbation theory in r²SCAN+rVV10 by our DFT code, on a shifted 2×2×2 mesh, with the ions' part from the harmonic modes at Γ. One soft mode can dominate that part in a cell.", "known_error": "These weren't themselves checked against measurements. In 356 oxide cells both constants were a median 2% above those of a method in VASP, whose static constant erred by about 25% against measured oxides. That one was 1.6 to 1.8 times too high for five of nine films with much La or Zr, and only 0.4 to 0.6 of the four highest measured constants, those of Nb₂O₅, SrTa₂O₆, LaLuO₃ and a bismuth borate.", "electronic_dielectric_constant": 4.06, "static_dielectric_constant": 14.5, "mean_born_charges_e": {"In": 3.54, "O": -2.03, "Si": 3.39, "Sn": 4.07, "W": 5.66}}, "run_times": ["r²SCAN+rVV10 relaxation, perturbation theory with a field and Allen–Feldman sums in our DFT code (101 atoms): 682 s on 16 vCPUs (AMD EPYC)."]}